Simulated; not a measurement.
{"formula": "RbCuSbCl5", "space_group": "C2/c", "property": "relaxed structure and formation energy", "method": {"name": "r²SCAN+rVV10", "program": "dft"}, "notes": ["A learned potential took the relaxation's first steps, and DFT finished it. No distortion of lower symmetry was looked for, except any that an order of spins or orbitals brings, so the crystal may be unstable against one.", "The values with spin–orbit coupling rest on a further run, with no atom moved. All the others leave it out.", "The hull is built from a list of measured and predicted phases of these elements, in the same method. Most of those were relaxed by a learned potential and then loosely by DFT, which in a few left the potential's cell as it was.", "In our tests the cohesive energies of 22 transition metals missed by 0.4 eV per atom on average, and a compound carries its elements' errors in proportion.", "A label such as Cl1 counts that element's sites, in the structure's order.", "The formation energy is relative to bcc Rb, fcc Cu, rhombohedral Sb and Cl₂ molecules.", "Our list of phases has no other structure of this formula, so none was compared.", "r²SCAN binds monovalent Cu in halides too weakly against divalent Cu and the metal, by 0.3 to 0.5 eV for each Cu atom in our tests against measurement. So it makes the real CuCl, CuBr and CuI unstable, and halides with less Cu too stable.", "r²SCAN+rVV10 puts Cu's and Ag's filled d levels too high, so such a compound's gap is typically 1 to 2 eV too narrow, and can close.", "With spin–orbit coupling a gap in r²SCAN+rVV10 is usually too narrow, so it needn't be nearer the real one than the gap without."], "values": {"formation_energy_eV_per_atom": -1.255, "energy_above_hull_meV_per_atom": 56, "cohesive_energy_eV_per_atom": 3.05, "band_gap_eV": 1.27, "gap_is_direct": false, "least_direct_gap_eV": 1.31, "density_g_per_cm3": 3.26, "volume_Å3_per_atom": 28.56, "magnetic_order": "none", "formation_energy_with_spin_orbit_eV_per_atom": -1.251, "band_gap_with_spin_orbit_eV": 1.17, "least_direct_gap_with_spin_orbit_eV": 1.2, "dimensions_of_bonding": 3, "is_polar": false, "nearest_neighbours_Å": {"Cu–Cl": 2.28, "Sb–Cl": 2.63, "Rb–Cl": 3.21}, "neighbours": {"Rb": "9 Cl (5 at 3.21 to 3.22 and 4 at 3.71 to 4.05 Å) and 1 Cu at 3.90 Å", "Cu": "4 Cl (2 at 2.28 and 2 at 2.34 Å) [CuCl₄ tetrahedron, angles 98 to 119°]", "Sb": "6 Cl (2 at 2.63 and 4 at 2.68 Å) [SbCl₆ octahedron, angles 85 to 95°]", "Cl1": "2 Sb at 2.63 Å (137° apart) and 1 Rb at 3.21 Å", "Cl2": "1 Cu at 2.28 Å, 1 Sb at 2.68 Å (Cu–Cl–Sb 122°) and 2 Rb at 3.21 and 3.71 Å", "Cl3": "1 Cu at 2.34 Å, 1 Sb at 2.68 Å (Cu–Cl–Sb 137°) and 2 Rb at 3.22 and 4.05 Å"}, "lowest_mixture_of_other_formulas": [{"formula": "RbSb2Cl7", "space_group": "P-1", "share_of_atoms": 0.417, "formation_energy_eV_per_atom": -1.367, "structure_is_by_analogy": true}, {"formula": "Rb2SbCl5", "space_group": "P2_1/c", "share_of_atoms": 0.333, "formation_energy_eV_per_atom": -1.751, "structure_is_by_analogy": true}, {"formula": "Cu3Cl4", "space_group": "I-42m", "share_of_atoms": 0.219, "formation_energy_eV_per_atom": -0.725, "structure_is_from": "OQMD"}, {"formula": "Cu", "share_of_atoms": 0.031}], "energy_above_that_mixture_meV_per_atom": 56}, "structure": {"cell": {"a": 8.622, "b": 11.656, "c": 9.786, "beta": 111.67}, "sites": [["Rb", "4e", 0, 0.358, 0.25], ["Cu", "4e", 0, 0.6925, 0.25], ["Sb", "4a", 0, 0, 0], ["Cl", "4e", 0, 0.0828, 0.25], ["Cl", "8f", 0.1118, 0.208, 0.608], ["Cl", "8f", 0.1889, 0.4206, 0.9345]], "relaxed_in": "r²SCAN+rVV10", "before_relaxation": {"source": "a calculated one from the Alexandria database", "space_group": "C2/c", "cell": {"a": 8.903, "b": 11.975, "c": 10.113, "beta": 113.28}, "sites": [["Rb", "4e", 0, 0.3466, 0.25], ["Cu", "4e", 0, 0.6932, 0.25], ["Sb", "4a", 0, 0, 0], ["Cl", "4e", 0, 0.073, 0.25], ["Cl", "8f", 0.0993, 0.2068, 0.6055], ["Cl", "8f", 0.1899, 0.4274, 0.9174]]}}, "notes_on_the_results": {"notes": ["Through its 4 Cl, Cu shares corners with 4 Sb. Through its 6 Cl, Sb shares corners with 4 Cu and 2 Sb (Sb–Cl–Sb 137°). That count leaves out Rb.", "No lower state came from starting with parallel or opposed spins.", "The band gap is indirect, from a point near k = (0.5, 0, 0.16) to Γ. The least direct gap lies at Γ. Here k is in the reciprocal axes of the conventional cell."], "on_the_method": {"known_error": "On compounds with a large volume per atom in our tests, it missed measured formation enthalpies by 0.06 eV per atom and volumes by 1.7% on average. Its competing phases and elements may have used any of our builds. Put on one zero, their energies agreed within 0.13 meV per atom in nine of ten, but about one magnetic run in fifty ended in another state."}}, "run_times": {"relaxation_and_ground_state": ["The learned potential PET-MAD, first guess at the structure, which DFT may not use (16 atoms): 10 s on 4 vCPUs (Intel Xeon).", "r²SCAN+rVV10 single point, 2 runs (16 atoms): 10 s (100 k-points) and 18 s (3×3×3 k-mesh, spin-polarised) on 16 vCPUs (Intel Xeon).", "r²SCAN+rVV10 single point, 3 runs (16 atoms, 16 k-points): from 9 s (light settings) to 21 s (spin-polarised, light settings) on 4 vCPUs (Intel Xeon), summing to 40 s.", "r²SCAN+rVV10 relaxation (16 atoms, 3×3×3 k-mesh, 6 steps): 12 s on 16 vCPUs (Intel Xeon).", "r²SCAN+rVV10 single point with band energies, 3 runs (16 atoms, 24 k-points): from 6 s (bands at 31 k-points) to 14 s (bands at 56 k-points) on 16 vCPUs, summing to 29 s.", "r²SCAN+rVV10+SOC single point with band energies, 2 runs (16 atoms, 16 k-points): 17 s (bands at 10 k-points) and 20 s (with a search for the band edges over many further k-points) on 16 vCPUs (Intel Xeon).", "Together these used 32 vCPU-minutes."]}}